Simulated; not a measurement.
{"material": "amorphous Hf₅₉Ti₂₄Ta₁₇ oxide", "nominal_atomic_percent": {"Hf": 19.12, "O": 67.59, "Ta": 5.51, "Ti": 7.78}, "how_its_cells_were_made": "The learned potential PET-MAD-S 1.6 cooled 6 melts of about 101 atoms (starting temperature 4000 to 4400 K) at 87 to 97 K/ps, with its pressure corrected to DFT's, to 45% of their starting temperature, and then to 300 K in a few ps. VASP, in r²SCAN+rVV10 without spin, then relaxed each glass's atoms and volume at 0 K. Springs kept the hot anions from pairing. So fast a quench leaves more disorder than a real glass has, and the composition may really crystallise or unmix.", "cell": "Number 6 of 6. One cell's values scatter about the glass's.", "atoms_in_the_cell": {"Hf": 19, "O": 69, "Ta": 6, "Ti": 8}, "structure": {"method": "A learned potential's quench, last relaxed in r²SCAN+rVV10 by our DFT code.", "cubic_cell_side_angstrom": 10.829, "positions_angstrom": {"Hf": [[10.5, 10.64, 7.77], [3.72, 7.17, 8.8], [2.0, 4.66, 4.2], [10.72, 2.89, 5.71], [5.51, 5.71, 3.93], [7.15, 0.29, 1.81], [9.18, 2.77, 10.61], [7.86, 10.19, 6.01], [7.44, 3.37, 3.48], [6.59, 5.54, 9.08], [0.83, 6.88, 2.08], [8.75, 6.35, 0.47], [5.67, 7.96, 0.9], [0.46, 6.95, 6.08], [10.43, 10.0, 3.96], [5.42, 1.41, 5.19], [1.6, 3.31, 1.33], [7.46, 8.86, 9.02], [2.58, 1.62, 7.19]], "O": [[7.08, 1.24, 6.46], [3.94, 9.12, 7.98], [9.08, 0.4, 2.92], [8.04, 5.92, 7.77], [7.82, 7.76, 1.81], [8.42, 10.4, 8.03], [6.11, 3.44, 5.04], [8.45, 4.64, 10.24], [4.18, 7.36, 10.65], [2.03, 2.66, 5.25], [8.71, 7.56, 9.68], [6.64, 6.24, 0.21], [10.56, 8.47, 7.46], [2.18, 8.25, 1.66], [6.0, 10.22, 5.08], [5.56, 4.05, 2.49], [1.88, 8.28, 9.39], [6.45, 3.85, 7.81], [2.36, 7.36, 6.87], [1.63, 10.77, 10.55], [5.81, 1.53, 1.02], [1.07, 9.03, 5.33], [3.59, 1.01, 8.85], [1.85, 5.21, 2.02], [0.6, 4.78, 5.79], [3.38, 0.34, 5.71], [6.68, 9.45, 10.73], [2.6, 10.35, 3.37], [2.44, 5.68, 9.6], [8.64, 0.49, 0.41], [5.96, 7.43, 8.75], [6.06, 5.8, 5.94], [8.5, 2.87, 1.77], [10.39, 1.3, 9.44], [9.28, 6.72, 5.35], [6.83, 1.42, 3.52], [7.55, 5.42, 3.56], [10.79, 6.89, 0.14], [3.45, 3.33, 0.43], [10.37, 8.14, 3.12], [4.94, 7.2, 2.73], [9.77, 10.76, 5.84], [10.78, 1.94, 1.1], [0.48, 1.08, 4.01], [4.6, 5.37, 8.14], [5.86, 9.64, 2.39], [7.36, 8.46, 6.89], [0.45, 3.45, 3.17], [8.57, 9.13, 4.34], [1.3, 6.56, 4.17], [3.86, 5.03, 5.01], [0.36, 10.19, 1.81], [3.88, 9.96, 0.29], [9.33, 3.21, 7.15], [3.98, 8.49, 5.02], [7.8, 2.15, 9.36], [0.18, 6.1, 8.08], [4.38, 2.56, 6.61], [0.32, 3.89, 10.48], [1.79, 10.4, 7.7], [2.98, 3.28, 3.02], [9.12, 2.83, 4.41], [2.05, 3.48, 7.93], [10.32, 9.52, 9.71], [0.53, 1.52, 6.99], [4.38, 1.44, 3.48], [2.47, 1.38, 1.79], [9.66, 5.97, 2.28], [6.75, 7.54, 4.42]], "Ta": [[8.63, 7.26, 3.45], [10.49, 0.08, 0.13], [2.75, 9.19, 6.27], [2.39, 10.09, 1.49], [1.13, 4.68, 8.94], [4.49, 2.62, 1.8]], "Ti": [[0.19, 7.79, 9.23], [2.49, 1.37, 3.81], [10.03, 2.03, 2.87], [7.73, 2.55, 7.64], [4.97, 4.33, 6.61], [7.63, 6.75, 6.3], [3.09, 10.24, 9.38], [5.45, 8.8, 3.99]]}}, "density": {"method": "The volume that VASP's r²SCAN+rVV10 gave after the learned potential's quench.", "known_error": "It was 4% from the measured density (root mean square) in 45 oxide glasses and dense films.", "g_per_cm3": 7.8}, "thermal_conductivity": {"method": "Calculated by the harmonic theory of Allen and Feldman, in r²SCAN+rVV10 without spin, by our plane-wave PAW DFT code. That relaxed the cell's atoms again at its volume, to 0.003 eV/Å, and found its force constants by perturbation theory, at 500 eV and Γ. They were interpolated to 4×4×4 wavevectors, with the long-ranged forces of the Born charges. A mode's diffusivity sums its couplings to the others by the heat flux, and we gave that sum's delta function a Gaussian's standard deviation of 1.1 meV, which is four spacings of the lower half of the modes. The modes have Bose–Einstein statistics, and the structure is frozen at every temperature. Anharmonicity, the long free paths of sound waves, any electrons' heat and a film's interfaces are left out.", "known_error": "It usually reads low, and it failed its check on films. For about 55 bulk oxide glasses at room temperature, it gave a median 0.8 of the measured value, and 0.65 to 1.1 for eight in ten. About a quarter of those were measured as diffusivities, which we multiplied by our own heat capacities. For 19 oxide and nitride films the median was 0.8 too, but that range was 0.5 to 1.6, and it predicted the changes between one laboratory's films no better than assuming none. In–Zn and In–Ga–Zn oxides read 0.45 to 0.75, and no oxide of Hf or Zr could be checked. Other temperatures are nearly unchecked, and the cold values can be much lower still, as Si₃N₄'s was at 100 K.", "at_300_k_w_per_m_k": 0.765, "along_x_y_and_z_at_300_k_w_per_m_k": [0.745, 0.786, 0.764], "by_temperature_w_per_m_k": {"100 K": 0.356, "150 K": 0.5, "200 K": 0.614, "250 K": 0.701, "300 K": 0.765, "400 K": 0.847, "500 K": 0.894, "600 K": 0.923}}, "dielectric_response": {"method": "Perturbation theory in r²SCAN+rVV10 by our DFT code, on a shifted 2×2×2 mesh, with the ions' part from the harmonic modes at Γ. One soft mode can dominate that part in a cell.", "known_error": "These weren't themselves checked against measurements. In 356 oxide cells both constants were a median 2% above those of a method in VASP, whose static constant erred by about 25% against measured oxides. That one was 1.6 to 1.8 times too high for five of nine films with much La or Zr, and only 0.4 to 0.6 of the four highest measured constants, those of Nb₂O₅, SrTa₂O₆, LaLuO₃ and a bismuth borate.", "electronic_dielectric_constant": 4.51, "static_dielectric_constant": 19.5, "mean_born_charges_e": {"Hf": 5.12, "O": -2.46, "Ta": 5.71, "Ti": 4.8}}, "run_times": ["r²SCAN+rVV10 relaxation, perturbation theory with a field and Allen–Feldman sums in our DFT code (102 atoms): 766 s on 16 vCPUs (AMD EPYC)."]}